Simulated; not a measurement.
{"formula": "Ba2CuSi2O7", "space_group": "P-42_1m", "property": "electric field gradients and quadrupole couplings", "method": {"name": "r²SCAN", "program": "dft", "known_error": "In our tests on 74 crystals, none a known magnet or with a U, 83 quadrupole couplings lay typically 10% from the measured ones, but small ones can be far off, and in four salts with nearly degenerate d orbitals Fe's Mössbauer splittings were mostly 1.6 to 3 times too large."}, "notes": ["The gradients are for atoms at rest. Vzz is the tensor's principal value of largest size. A coupling is the size of eQVzz/h, for the isotope's tabulated quadrupole moment Q (Stone, IAEA, INDC(NDS)-0833, 2021). A site's number counts its element's sites in the structure's order.", "The gradients are those of the magnetic state, whose order, uneven filling of the orbitals or slight distortion can give a site a gradient or an asymmetry that the structure's symmetry forbids. Where it makes a site's atoms differ, the largest is given. An NQR line leaves out the hyperfine field of that order, which would split it.", "The remaining notes are on the crystal's structure and ground state.", "r²SCAN can choose the wrong magnetic order, or give one to a crystal that really has none."], "caution": "Some of these results are doubtful; see the notes after them.", "values": {"sites": {"Ba": {"Vzz_1e21_V_per_m2": -12.3, "asymmetry": 0.51, "isotope": "137Ba", "quadrupole_coupling_size_MHz": 70.4, "highest_NQR_line_MHz": 36.7}, "Cu": {"Vzz_1e21_V_per_m2": -16.7, "asymmetry": 0.0, "Vzz_axis": "along c", "isotope": "63Cu", "quadrupole_coupling_size_MHz": 88.8, "highest_NQR_line_MHz": 44.4}, "Si": {"Vzz_1e21_V_per_m2": 3.32, "asymmetry": 0.56}, "O1": {"Vzz_1e21_V_per_m2": 7.36, "asymmetry": 0.3, "isotope": "17O", "quadrupole_coupling_size_MHz": 4.56, "highest_NQR_line_MHz": 1.34}, "O2": {"Vzz_1e21_V_per_m2": 4.14, "asymmetry": 0.19, "isotope": "17O", "quadrupole_coupling_size_MHz": 2.56, "highest_NQR_line_MHz": 0.763}, "O3": {"Vzz_1e21_V_per_m2": 5.52, "asymmetry": 0.87, "isotope": "17O", "quadrupole_coupling_size_MHz": 3.42, "highest_NQR_line_MHz": 0.923}}}, "structure": {"cell": {"a": 8.33, "c": 5.282}, "sites": [["Ba", "4e", 0.1671, 0.6671, 0.4916], ["Cu", "2a", 0, 0, 0], ["Si", "4e", 0.3658, 0.8658, 0.0235], ["O", "2c", 0, 0.5, 0.8718], ["O", "4e", 0.3662, 0.8662, 0.7202], ["O", "8f", 0.0789, 0.1974, 0.8459]], "relaxed_in": "r²SCAN", "starting_structure": "a measured one from the Crystallography Open Database"}, "ground_state": {"method": "r²SCAN", "program": "dft", "energy_above_hull_meV_per_atom": 25, "magnetic_order": "antiferromagnetic"}, "notes_on_the_results": {"notes": ["By Löwdin's projections, Cu's d orbitals hold 9.27 electrons, and dxy + dx²−y² − (dxz + dyz)/2 − dz² is −0.65, with z along the axis of Vzz. These counts move charge from anions to cations, so they compare only between sites with like neighbours, and to about 0.03 electron. A positive imbalance makes Vzz more positive, but uneven p orbitals, which aren't counted, often outweigh it.", "Where the asymmetry is near 1, Vzz's sign and axis say little.", "The remaining notes are on the crystal's structure and ground state.", "Without a U, the gap in r²SCAN of a compound with moments on an open d shell can be several times too narrow."]}, "run_times": {"this_property": ["r²SCAN single point with electric field gradients (24 atoms, 175 k-points, spin-polarised): 40 s on 16 vCPUs (AMD EPYC).", "r²SCAN single point (24 atoms, 175 k-points, spin-polarised): 50 s on 16 vCPUs (AMD EPYC).", "Together these used 24 vCPU-minutes."]}}